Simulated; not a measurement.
{"formula": "Ba3Ge5", "space_group": "Cmcm", "property": "surface energy and work function", "of": {"face": "(1 1 1)", "termination": "Ba, with Ba at 0.65 Å and BaGe2 at 1.06 Å beneath it as cut"}, "method": {"name": "r²SCAN on a slab", "program": "dft", "known_error": "In our r²SCAN tests, work functions were 0.2 eV too low on average and up to 0.7 (37 faces of 16 crystals), and five elements' mean surface energies within 21% of measurement; compounds' are untested."}, "notes": ["The surface stress is rough: in our test on one face of a metal, it went from 0.8 to 1.9 N/m with the mesh and the thickness.", "The cut breaks 19.2 Ba–Ge (3.38 to 3.62 Å) bonds per nm², for the two new faces together.", "The slab is bare and stoichiometric. A learned potential (PET-OMat) chose its cut and starting positions, from which r²SCAN relaxed it. A reconstruction may have been missed, and no other thickness was tried."], "structure": {"cell": {"a": 10.362, "b": 8.686, "c": 10.388}, "sites": [["Ba", "4c", 0, 0.1544, 0.25], ["Ba", "8e", 0.2892, 0, 0], ["Ge", "4c", 0, 0.5716, 0.25], ["Ge", "8f", 0, 0.2045, 0.5732], ["Ge", "8g", 0.1785, 0.7843, 0.25]], "relaxed_in": "r²SCAN", "starting_structure": "a calculated one from the Materials Project", "slab": {"atoms": 32, "thickness_A": 11.2, "surface_cell": {"a": 6.76, "b": 12.39, "gamma": 84.5}}}, "values": {"surface_energy_J_per_m2": 0.54, "work_function_eV": 1.96, "tensile_surface_stress_averaged_over_directions_N_per_m": 0.3, "outer_atoms_move_out_from_slab_middle_A": {"Ba": -0.29}}, "ground_state": {"method": "r²SCAN", "program": "dft", "energy_above_hull_meV_per_atom": 13, "magnetic_order": "none"}, "run_times": {"this_property": ["The learned potential PET-OMat, first guess at the structure, which DFT may not use (16 atoms): 10 s on 4 vCPUs (Intel Xeon).", "The learned potential PET-OMat, screening and relaxations of candidate slabs, 3 runs (at most 112 atoms): from 32 s (1 face) to 2.9 min (13 faces) on 16 vCPUs, summing to 4.4 min.", "r²SCAN relaxation in a fixed cell, 5 runs (cell with vacuum): from 36 s (16 atoms, 36 k-points, 5 steps) to 67 s (32 atoms, 24 k-points, 6 steps) on 16 vCPUs (AMD EPYC), summing to 4.7 min.", "r²SCAN single point, 9 runs: from 19 s (16 atoms, 448 k-points) to 66 s (16 atoms, 480 k-points) on 16 vCPUs (AMD EPYC), summing to 7.0 min.", "Together these used 4.3 vCPU-hours.", "These runs were for 5 cuts of its faces together."]}}